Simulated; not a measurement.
{"material": "amorphous Ti₇₂Ta₂₁Lu₇ oxide", "nominal_atomic_percent": {"Lu": 2.28, "O": 67.43, "Ta": 6.84, "Ti": 23.45}, "how_its_cells_were_made": "The learned potential PET-MAD-S 1.6 cooled 6 melts of about 100 atoms (starting temperature 3000 to 3200 K) at 66 to 71 K/ps, with its pressure corrected to DFT's, to 45% of their starting temperature, and then to 300 K in a few ps. VASP, in r²SCAN+rVV10 without spin, then relaxed each glass's atoms and volume at 0 K. Springs kept the hot anions from pairing. So fast a quench leaves more disorder than a real glass has, and the composition may really crystallise or unmix.", "cells": 5, "density": {"method": "The volume that VASP's r²SCAN+rVV10 gave after the learned potential's quench.", "known_error": "It was 4% from the measured density (root mean square) in 45 oxide glasses and dense films.", "g_per_cm3": 5.3}, "thermal_conductivity": {"method": "Calculated by the harmonic theory of Allen and Feldman, in r²SCAN+rVV10 without spin, by our plane-wave PAW DFT code. That relaxed each cell's atoms again at its volume, to 0.003 eV/Å, and found its force constants by perturbation theory, at 500 eV and Γ. They were interpolated to 4×4×4 wavevectors, with the long-ranged forces of the Born charges. A mode's diffusivity sums its couplings to the others by the heat flux, and we gave that sum's delta function a Gaussian's standard deviation of 1.2 meV, which is four spacings of the lower half of the modes. The modes have Bose–Einstein statistics, and the structure is frozen at every temperature. Anharmonicity, the long free paths of sound waves, any electrons' heat and a film's interfaces are left out.", "known_error": "It usually reads low, and it failed its check on films. For about 55 bulk oxide glasses at room temperature, it gave a median 0.8 of the measured value, and 0.65 to 1.1 for eight in ten. About a quarter of those were measured as diffusivities, which we multiplied by our own heat capacities. For 19 oxide and nitride films the median was 0.8 too, but that range was 0.5 to 1.6, and it predicted the changes between one laboratory's films no better than assuming none. In–Zn and In–Ga–Zn oxides read 0.45 to 0.75, and no oxide of Hf or Zr could be checked. Other temperatures are nearly unchecked, and the cold values can be much lower still, as Si₃N₄'s was at 100 K.", "numerical_tests": "In tests on three to fourteen oxide cells each, other k-points, a higher cutoff or HSE06 moved the value at 300 K by under 2%. Twice the atoms moved Al₂O₃'s by 2%, and SiO₂'s by −1 ± 8%. VASP's force constants, with our own sum, agreed within 3% in two cells.", "cautions": ["Some of these results are doubtful; see the notes after them."], "at_300_k_w_per_m_k": 0.973, "its_standard_error_over_the_cells": 0.04, "by_cell_at_300_k_w_per_m_k": {"1": 1.04, "2": 1.05, "3": 0.905, "4": 0.875, "5": 0.994}, "thermal_diffusivity_at_300_k_mm2_per_s": 0.386, "by_temperature_w_per_m_k": {"100 K": 0.435, "150 K": 0.637, "200 K": 0.787, "250 K": 0.895, "300 K": 0.973, "400 K": 1.07, "500 K": 1.13, "600 K": 1.17}, "notes_on_the_results": {"cautions": ["In cells 4 and 5, some interpolated modes away from Γ are imaginary, and are left out."]}}, "minimum_thermal_conductivity": {"method": "Cahill and Pohl's formula, for comparison, with the speeds of sound from Voigt's averages of VASP's r²SCAN+rVV10 elastic constants. For those a learned potential proposed how the ions follow a strain.", "known_error": "For about 75 oxides and nitrides, the value at 300 K was a median 1.0 times the measured one, and 0.7 to 1.6 for eight in ten. Such cells' Young's moduli average about a fifth under the measured ones, so the speeds are probably a tenth low.", "longitudinal_and_transverse_speeds_km_per_s": [5.35, 2.87], "at_300_k_w_per_m_k": 1.0, "at_high_temperature_w_per_m_k": 1.2}, "thermodynamics": {"method": "Our harmonic sums over the same r²SCAN+rVV10 modes of our DFT code, at constant volume.", "known_error": "They weren't checked against measurements. They leave out anharmonicity, expansion, the glass transition and the configurational entropy.", "heat_capacity_j_per_g_k": {"100 K": 0.18, "150 K": 0.284, "200 K": 0.366, "250 K": 0.429, "300 K": 0.475, "400 K": 0.536, "500 K": 0.571, "600 K": 0.592}, "vibrational_entropy_at_300_k_j_per_k_and_mole_of_atoms": 18.1, "zero_point_energy_mev_per_atom": 73.4}, "vibrations": {"method": "Our sums over the same harmonic r²SCAN+rVV10 modes and Allen–Feldman diffusivities of our DFT code, with the cells pooled. A participation ratio is 1 where all atoms share a mode's energy equally.", "known_error": "They weren't checked against measurements. In four cells of various glasses, VASP's wavenumbers agreed within about 5 cm⁻¹ (root mean square). So small a cell describes the lowest band poorly, and overstates a localised mode's participation ratio.", "columns": ["per cent of the modes", "their mean diffusivity in mm²/s", "per cent of the conductivity at 300 K", "their mean participation ratio at Γ", "per cent of the infrared intensity at Γ, by the Born charges of every cell"], "by_wavenumber_per_cm": {"0 to 100": [7.0, 0.608, 14.9, 0.19, 0.7], "100 to 200": [15.6, 0.432, 22.8, 0.39, 4.8], "200 to 300": [17.5, 0.404, 22.3, 0.45, 14.1], "300 to 400": [15.6, 0.36, 15.9, 0.45, 18.1], "400 to 500": [13.9, 0.31, 10.5, 0.39, 19.2], "500 to 600": [11.0, 0.277, 6.2, 0.32, 19.6], "600 to 700": [8.1, 0.263, 3.6, 0.28, 13.4], "700 to 800": [4.7, 0.308, 1.9, 0.26, 4.7], "800 to 900": [4.5, 0.315, 1.5, 0.22, 3.8], "900 to 1000": [2.0, 0.229, 0.4, 0.11, 1.4], "1000 to 1100": [0.1, 0.019, 0.0, 0.06, 0.1]}}, "dielectric_response": {"method": "Perturbation theory in r²SCAN+rVV10 by our DFT code, on a shifted 2×2×2 mesh, with the ions' part from the harmonic modes at Γ. One soft mode can dominate that part in a cell, so these are medians over every cell.", "known_error": "These weren't themselves checked against measurements. In 356 oxide cells both constants were a median 2% above those of a method in VASP, whose static constant erred by about 25% against measured oxides. That one was 1.6 to 1.8 times too high for five of nine films with much La or Zr, and only 0.4 to 0.6 of the four highest measured constants, those of Nb₂O₅, SrTa₂O₆, LaLuO₃ and a bismuth borate.", "electronic_dielectric_constant": 5.28, "static_dielectric_constant": 27.5, "mean_born_charges_e": {"Lu": 4.06, "O": -2.63, "Ta": 6.56, "Ti": 5.18}}, "notes_on_the_results": {"remarks": ["One melt gave no relaxation. The relaxation stalled."]}, "run_times": ["r²SCAN+rVV10 relaxation, perturbation theory with a field and Allen–Feldman sums in our DFT code, 5 runs (99 to 101 atoms): 567 to 758 s each on 16 vCPUs (AMD EPYC)."]}